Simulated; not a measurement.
{"series": "dissociative adsorption, as the crystal changes (reaction: GeCl₄(g) → GeCl₃* + Cl*; face: (110); cover of the other sites: H; site: two bonded surface atoms)", "what_changes": "the crystal", "about": "These values are gathered from the members' own records, and the series may have further members that aren't given here. A pair of members is compared in the methods that have both. The methods disagree on it if two put it in opposite orders, each by more than any stated margin, and it's otherwise too close to tell if one is within that margin. Signs are counted likewise. A percentage is null where the mean size is within the margin. Agreement between methods doesn't show that they're right.", "quantities": [{"quantity": "the barrier from the lowest earlier minimum on the surface to the saddle, in eV", "methods_and_checks": ["Plane-wave PAW DFT on slabs in the DFT code, with no zero-point terms. A learned potential proposed the structures, r²SCAN+rVV10 converged them, and any other method is a single point on those. This sort of step missed our check against measurements. Against 3 measured activation energies of hydrides' and HCl's sticking on Si(001) and Ge(001), with zero-point terms added and the lowest of our mechanisms for each, r²SCAN+rVV10 was off by 0.33 eV on average (98% of their mean size), and too low in each. On the same structures the error was 0.26 eV (77%) in HSE06-D3(BJ), 0.21 eV (62%) in rev-vdW-DF2, 0.19 eV (57%) in RPBE. An apparent activation energy of sticking is only a rough measure of the saddle's energy from the gas. RPBE has no dispersion term, so can put a state that dispersion binds, as it does a large adsorbed molecule, far too high. The methods' agreement is therefore also counted without it. A value “on a cluster” is a hybrid's on the slab, corrected to the named method on a cluster that is cut from it, and so isn't independent of that hybrid's."], "members": [{"member": "Ge, at two bonded surface atoms (bare Ge and bare Ge)", "r²SCAN+rVV10": 0.25, "HSE06-D3(BJ)": 0.29, "rev-vdW-DF2": 0.25, "RPBE": 0.44, "ωB97M-V on a cluster": 0.35}, {"member": "Si, at two bonded surface atoms (bare Si and bare Si)", "r²SCAN+rVV10": 0.09, "CCSD(T) on a cluster": 0.23, "HSE06-D3(BJ)": 0.14, "rev-vdW-DF2": 0.05, "RPBE": 0.24, "ωB97M-V on a cluster": 0.18}], "agreement": {"margin": 0.03, "all methods but RPBE and ωB97M-V on a cluster and CCSD(T) on a cluster": {"on_each_member's_sign": {"agree": 2, "disagree": 0}, "on_each_pair's_order": {"agree": 1, "disagree": 0}}, "all methods": {"on_each_member's_sign": {"agree": 2, "disagree": 0}, "on_each_pair's_order": {"agree": 1, "disagree": 0}}, "HSE06-D3(BJ) against r²SCAN+rVV10": {"on_each_member's_sign": {"agree": 2, "disagree": 0}, "on_each_pair's_order": {"agree": 1, "disagree": 0}, "mean_difference": 0.045, "mean_absolute_difference_as_percent_of_the_mean_size": 26.5, "mean_absolute_difference_in_changes_between_members_as_percent_of_their_mean_size": 6.3}, "rev-vdW-DF2 against r²SCAN+rVV10": {"on_each_member's_sign": {"agree": 2, "disagree": 0}, "on_each_pair's_order": {"agree": 1, "disagree": 0}, "mean_difference": -0.02, "mean_absolute_difference_as_percent_of_the_mean_size": 11.8, "mean_absolute_difference_in_changes_between_members_as_percent_of_their_mean_size": 25.0}, "RPBE against r²SCAN+rVV10": {"on_each_member's_sign": {"agree": 2, "disagree": 0}, "on_each_pair's_order": {"agree": 1, "disagree": 0}, "mean_difference": 0.17, "mean_absolute_difference_as_percent_of_the_mean_size": 100.0, "mean_absolute_difference_in_changes_between_members_as_percent_of_their_mean_size": 25.0}, "ωB97M-V on a cluster against r²SCAN+rVV10": {"on_each_member's_sign": {"agree": 2, "disagree": 0}, "on_each_pair's_order": {"agree": 1, "disagree": 0}, "mean_difference": 0.095, "mean_absolute_difference_as_percent_of_the_mean_size": 55.9, "mean_absolute_difference_in_changes_between_members_as_percent_of_their_mean_size": 6.2}}}, {"quantity": "the largest rise on the whole way from the reactants to the products, any desorption included, in eV", "methods_and_checks": ["Plane-wave PAW DFT on slabs in the DFT code, with no zero-point terms. A learned potential proposed the structures, r²SCAN+rVV10 converged them, and any other method is a single point on those. This sort of step missed our check against measurements. Against 3 measured activation energies of hydrides' and HCl's sticking on Si(001) and Ge(001), with zero-point terms added and the lowest of our mechanisms for each, r²SCAN+rVV10 was off by 0.33 eV on average (98% of their mean size), and too low in each. On the same structures the error was 0.26 eV (77%) in HSE06-D3(BJ), 0.21 eV (62%) in rev-vdW-DF2, 0.19 eV (57%) in RPBE. An apparent activation energy of sticking is only a rough measure of the saddle's energy from the gas. RPBE has no dispersion term, so can put a state that dispersion binds, as it does a large adsorbed molecule, far too high. The methods' agreement is therefore also counted without it. A value “on a cluster” is a hybrid's on the slab, corrected to the named method on a cluster that is cut from it, and so isn't independent of that hybrid's."], "members": [{"member": "Ge, at two bonded surface atoms (bare Ge and bare Ge)", "r²SCAN+rVV10": 0.25, "HSE06-D3(BJ)": 0.29, "rev-vdW-DF2": 0.25, "RPBE": 0.69, "ωB97M-V on a cluster": 0.35}, {"member": "Si, at two bonded surface atoms (bare Si and bare Si)", "r²SCAN+rVV10": 0.09, "CCSD(T) on a cluster": 0.23, "HSE06-D3(BJ)": 0.14, "rev-vdW-DF2": 0.05, "RPBE": 0.47, "ωB97M-V on a cluster": 0.18}], "agreement": {"margin": 0.03, "all methods but RPBE and ωB97M-V on a cluster and CCSD(T) on a cluster": {"on_each_member's_sign": {"agree": 2, "disagree": 0}, "on_each_pair's_order": {"agree": 1, "disagree": 0}}, "all methods": {"on_each_member's_sign": {"agree": 2, "disagree": 0}, "on_each_pair's_order": {"agree": 1, "disagree": 0}}, "HSE06-D3(BJ) against r²SCAN+rVV10": {"on_each_member's_sign": {"agree": 2, "disagree": 0}, "on_each_pair's_order": {"agree": 1, "disagree": 0}, "mean_difference": 0.045, "mean_absolute_difference_as_percent_of_the_mean_size": 26.5, "mean_absolute_difference_in_changes_between_members_as_percent_of_their_mean_size": 6.3}, "rev-vdW-DF2 against r²SCAN+rVV10": {"on_each_member's_sign": {"agree": 2, "disagree": 0}, "on_each_pair's_order": {"agree": 1, "disagree": 0}, "mean_difference": -0.02, "mean_absolute_difference_as_percent_of_the_mean_size": 11.8, "mean_absolute_difference_in_changes_between_members_as_percent_of_their_mean_size": 25.0}, "RPBE against r²SCAN+rVV10": {"on_each_member's_sign": {"agree": 2, "disagree": 0}, "on_each_pair's_order": {"agree": 1, "disagree": 0}, "mean_difference": 0.41, "mean_absolute_difference_as_percent_of_the_mean_size": 241.2, "mean_absolute_difference_in_changes_between_members_as_percent_of_their_mean_size": 37.5}, "ωB97M-V on a cluster against r²SCAN+rVV10": {"on_each_member's_sign": {"agree": 2, "disagree": 0}, "on_each_pair's_order": {"agree": 1, "disagree": 0}, "mean_difference": 0.095, "mean_absolute_difference_as_percent_of_the_mean_size": 55.9, "mean_absolute_difference_in_changes_between_members_as_percent_of_their_mean_size": 6.2}}}, {"quantity": "the saddle's energy from the gas, in eV", "methods_and_checks": ["Plane-wave PAW DFT on slabs in the DFT code, with no zero-point terms. A learned potential proposed the structures, r²SCAN+rVV10 converged them, and any other method is a single point on those. This sort of step missed our check against measurements. Against 3 measured activation energies of hydrides' and HCl's sticking on Si(001) and Ge(001), with zero-point terms added and the lowest of our mechanisms for each, r²SCAN+rVV10 was off by 0.33 eV on average (98% of their mean size), and too low in each. On the same structures the error was 0.26 eV (77%) in HSE06-D3(BJ), 0.21 eV (62%) in rev-vdW-DF2, 0.19 eV (57%) in RPBE. An apparent activation energy of sticking is only a rough measure of the saddle's energy from the gas. RPBE has no dispersion term, so can put a state that dispersion binds, as it does a large adsorbed molecule, far too high. The methods' agreement is therefore also counted without it. A value “on a cluster” is a hybrid's on the slab, corrected to the named method on a cluster that is cut from it, and so isn't independent of that hybrid's."], "members": [{"member": "Ge, at two bonded surface atoms (bare Ge and bare Ge)", "r²SCAN+rVV10": -0.13, "HSE06-D3(BJ)": -0.27, "rev-vdW-DF2": -0.1, "RPBE": 0.69, "ωB97M-V on a cluster": -0.17}, {"member": "Si, at two bonded surface atoms (bare Si and bare Si)", "r²SCAN+rVV10": -0.29, "CCSD(T) on a cluster": -0.23, "HSE06-D3(BJ)": -0.41, "rev-vdW-DF2": -0.33, "RPBE": 0.47, "ωB97M-V on a cluster": -0.33}], "agreement": {"margin": 0.03, "all methods but RPBE and ωB97M-V on a cluster and CCSD(T) on a cluster": {"on_each_member's_sign": {"agree": 2, "disagree": 0}, "on_each_pair's_order": {"agree": 1, "disagree": 0}}, "all methods": {"on_each_member's_sign": {"agree": 0, "disagree": 2}, "on_each_pair's_order": {"agree": 1, "disagree": 0}}, "HSE06-D3(BJ) against r²SCAN+rVV10": {"on_each_member's_sign": {"agree": 2, "disagree": 0}, "on_each_pair's_order": {"agree": 1, "disagree": 0}, "mean_difference": -0.13, "mean_absolute_difference_as_percent_of_the_mean_size": 61.9, "mean_absolute_difference_in_changes_between_members_as_percent_of_their_mean_size": 12.5}, "rev-vdW-DF2 against r²SCAN+rVV10": {"on_each_member's_sign": {"agree": 2, "disagree": 0}, "on_each_pair's_order": {"agree": 1, "disagree": 0}, "mean_difference": -0.005, "mean_absolute_difference_as_percent_of_the_mean_size": 16.7, "mean_absolute_difference_in_changes_between_members_as_percent_of_their_mean_size": 43.8}, "RPBE against r²SCAN+rVV10": {"on_each_member's_sign": {"agree": 0, "disagree": 2}, "on_each_pair's_order": {"agree": 1, "disagree": 0}, "mean_difference": 0.79, "mean_absolute_difference_as_percent_of_the_mean_size": 376.2, "mean_absolute_difference_in_changes_between_members_as_percent_of_their_mean_size": 37.5}, "ωB97M-V on a cluster against r²SCAN+rVV10": {"on_each_member's_sign": {"agree": 2, "disagree": 0}, "on_each_pair's_order": {"agree": 1, "disagree": 0}, "mean_difference": -0.04, "mean_absolute_difference_as_percent_of_the_mean_size": 19.0, "mean_absolute_difference_in_changes_between_members_as_percent_of_their_mean_size": 0.0}}}, {"quantity": "the adsorption energy, in eV", "methods_and_checks": ["Plane-wave PAW DFT on slabs in the DFT code, with no zero-point terms. A learned potential proposed the structures, r²SCAN+rVV10 converged them, and any other method is a single point on those. This sort of step missed our check against measurements. Against 3 measured activation energies of hydrides' and HCl's sticking on Si(001) and Ge(001), with zero-point terms added and the lowest of our mechanisms for each, r²SCAN+rVV10 was off by 0.33 eV on average (98% of their mean size), and too low in each. On the same structures the error was 0.26 eV (77%) in HSE06-D3(BJ), 0.21 eV (62%) in rev-vdW-DF2, 0.19 eV (57%) in RPBE. An apparent activation energy of sticking is only a rough measure of the saddle's energy from the gas. RPBE has no dispersion term, so can put a state that dispersion binds, as it does a large adsorbed molecule, far too high. The methods' agreement is therefore also counted without it. A value “on a cluster” is a hybrid's on the slab, corrected to the named method on a cluster that is cut from it, and so isn't independent of that hybrid's."], "members": [{"member": "Ge, at two bonded surface atoms (bare Ge and bare Ge)", "r²SCAN+rVV10": -0.39, "HSE06-D3(BJ)": -0.55, "rev-vdW-DF2": -0.35, "RPBE": 0.25, "ωB97M-V on a cluster": -0.52}, {"member": "Si, at two bonded surface atoms (bare Si and bare Si)", "r²SCAN+rVV10": -0.38, "CCSD(T) on a cluster": -0.46, "HSE06-D3(BJ)": -0.55, "rev-vdW-DF2": -0.39, "RPBE": 0.23, "ωB97M-V on a cluster": -0.51}], "agreement": {"margin": 0.03, "all methods but RPBE and ωB97M-V on a cluster and CCSD(T) on a cluster": {"on_each_member's_sign": {"agree": 2, "disagree": 0}, "on_each_pair's_order": {"agree": 0, "disagree": 0, "too_close_to_tell": 1}}, "all methods": {"on_each_member's_sign": {"agree": 0, "disagree": 2}, "on_each_pair's_order": {"agree": 0, "disagree": 0, "too_close_to_tell": 1}}, "HSE06-D3(BJ) against r²SCAN+rVV10": {"on_each_member's_sign": {"agree": 2, "disagree": 0}, "on_each_pair's_order": {"agree": 0, "disagree": 0, "too_close_to_tell": 1}, "mean_difference": -0.165, "mean_absolute_difference_as_percent_of_the_mean_size": 42.9, "mean_absolute_difference_in_changes_between_members_as_percent_of_their_mean_size": null}, "rev-vdW-DF2 against r²SCAN+rVV10": {"on_each_member's_sign": {"agree": 2, "disagree": 0}, "on_each_pair's_order": {"agree": 0, "disagree": 0, "too_close_to_tell": 1}, "mean_difference": 0.015, "mean_absolute_difference_as_percent_of_the_mean_size": 6.5, "mean_absolute_difference_in_changes_between_members_as_percent_of_their_mean_size": null}, "RPBE against r²SCAN+rVV10": {"on_each_member's_sign": {"agree": 0, "disagree": 2}, "on_each_pair's_order": {"agree": 0, "disagree": 0, "too_close_to_tell": 1}, "mean_difference": 0.625, "mean_absolute_difference_as_percent_of_the_mean_size": 162.3, "mean_absolute_difference_in_changes_between_members_as_percent_of_their_mean_size": null}, "ωB97M-V on a cluster against r²SCAN+rVV10": {"on_each_member's_sign": {"agree": 2, "disagree": 0}, "on_each_pair's_order": {"agree": 0, "disagree": 0, "too_close_to_tell": 1}, "mean_difference": -0.13, "mean_absolute_difference_as_percent_of_the_mean_size": 33.8, "mean_absolute_difference_in_changes_between_members_as_percent_of_their_mean_size": null}}}, {"quantity": "the reaction energy, in eV", "methods_and_checks": ["Plane-wave PAW DFT on slabs in the DFT code, with no zero-point terms. A learned potential proposed the structures, r²SCAN+rVV10 converged them, and any other method is a single point on those. This sort of step missed our check against measurements. Against 3 measured activation energies of hydrides' and HCl's sticking on Si(001) and Ge(001), with zero-point terms added and the lowest of our mechanisms for each, r²SCAN+rVV10 was off by 0.33 eV on average (98% of their mean size), and too low in each. On the same structures the error was 0.26 eV (77%) in HSE06-D3(BJ), 0.21 eV (62%) in rev-vdW-DF2, 0.19 eV (57%) in RPBE. An apparent activation energy of sticking is only a rough measure of the saddle's energy from the gas. RPBE has no dispersion term, so can put a state that dispersion binds, as it does a large adsorbed molecule, far too high. The methods' agreement is therefore also counted without it. A value “on a cluster” is a hybrid's on the slab, corrected to the named method on a cluster that is cut from it, and so isn't independent of that hybrid's."], "members": [{"member": "Ge, at two bonded surface atoms (bare Ge and bare Ge)", "r²SCAN+rVV10": -2.25, "HSE06-D3(BJ)": -2.47, "rev-vdW-DF2": -1.94, "RPBE": -0.94, "ωB97M-V on a cluster": -2.4}, {"member": "Si, at two bonded surface atoms (bare Si and bare Si)", "r²SCAN+rVV10": -2.99, "CCSD(T) on a cluster": -3.06, "HSE06-D3(BJ)": -3.16, "rev-vdW-DF2": -2.83, "RPBE": -1.75, "ωB97M-V on a cluster": -3.11}], "agreement": {"margin": 0.03, "all methods but RPBE and ωB97M-V on a cluster and CCSD(T) on a cluster": {"on_each_member's_sign": {"agree": 2, "disagree": 0}, "on_each_pair's_order": {"agree": 1, "disagree": 0}}, "all methods": {"on_each_member's_sign": {"agree": 2, "disagree": 0}, "on_each_pair's_order": {"agree": 1, "disagree": 0}}, "HSE06-D3(BJ) against r²SCAN+rVV10": {"on_each_member's_sign": {"agree": 2, "disagree": 0}, "on_each_pair's_order": {"agree": 1, "disagree": 0}, "mean_difference": -0.195, "mean_absolute_difference_as_percent_of_the_mean_size": 7.4, "mean_absolute_difference_in_changes_between_members_as_percent_of_their_mean_size": 6.8}, "rev-vdW-DF2 against r²SCAN+rVV10": {"on_each_member's_sign": {"agree": 2, "disagree": 0}, "on_each_pair's_order": {"agree": 1, "disagree": 0}, "mean_difference": 0.235, "mean_absolute_difference_as_percent_of_the_mean_size": 9.0, "mean_absolute_difference_in_changes_between_members_as_percent_of_their_mean_size": 20.3}, "RPBE against r²SCAN+rVV10": {"on_each_member's_sign": {"agree": 2, "disagree": 0}, "on_each_pair's_order": {"agree": 1, "disagree": 0}, "mean_difference": 1.28, "mean_absolute_difference_as_percent_of_the_mean_size": 48.7, "mean_absolute_difference_in_changes_between_members_as_percent_of_their_mean_size": 9.5}, "ωB97M-V on a cluster against r²SCAN+rVV10": {"on_each_member's_sign": {"agree": 2, "disagree": 0}, "on_each_pair's_order": {"agree": 1, "disagree": 0}, "mean_difference": -0.135, "mean_absolute_difference_as_percent_of_the_mean_size": 5.2, "mean_absolute_difference_in_changes_between_members_as_percent_of_their_mean_size": 4.1}}}]}